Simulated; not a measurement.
{"formula": "Rh5Pt6In", "space_group": "Cmmm", "property": "magnetic ground state among collinear orders", "method": {"name": "r²SCAN", "program": "dft", "known_error": "On metals with no moment on V to Ni or in an f shell in our tests, it told rightly whether a magnet has a net moment or is an antiferromagnet in 4 of 7, gave moments to 7 of 18 that have no magnetic order, and made weak magnets' moments several times too large. Its competing phases and elements may have used any of our builds. Put on one zero, their energies agreed within 0.13 meV per atom in nine of ten, but about one magnetic run in fifty ended in another state."}, "notes": ["The moments are spins alone, and a site's is that within a sphere whose radius is about 0.4 of its atom's shortest bond.", "A label such as Rh1 counts that element's sites, in the structure's order.", "The values with spin–orbit coupling rest on a further run, with no atom moved and the spins started along c. All the others leave it out.", "The magnetic orders were compared without spin–orbit coupling, which is strong on Rh, and can change which is lowest.", "r²SCAN can give a metal moments that are too large, or that the real one lacks, and can choose the wrong order."], "caution": "Some of these results are doubtful; see the notes after them.", "structure": {"cell": {"a": 3.901, "b": 11.698, "c": 7.909}, "sites": [["Rh", "2a", 0, 0, 0], ["Rh", "4i", 0, 0.3334, 0], ["Rh", "4j", 0, 0.3301, 0.5], ["Pt", "4l", 0, 0.5, 0.2413], ["Pt", "8n", 0, 0.1684, 0.2472], ["In", "2d", 0, 0, 0.5]], "relaxed_in": "r²SCAN", "starting_structure": "a calculated one from the Alexandria database"}, "values": {"magnetic_order": "ferromagnetic", "kind_of_order_is_decided_in_this_method": false, "net_moment_μB_per_formula_unit": 5.7, "magnetisation_T": 0.37, "site_moments_μB": {"Rh1": 1.09, "Rh2": 0.8, "Rh3": 0.6, "Pt1": 0.35, "Pt2": 0.33}, "spin_polarisation_at_fermi_level_percent": -3, "with_spin_orbit": {"sizes_of_spin_moments_μB": {"Rh": {"from": 0.34, "to": 0.81}, "Pt": 0.21}, "net_spin_moment_μB_per_formula_unit": 3.62}, "without_it_on_the_same_k_points": {"sizes_of_spin_moments_μB": {"Rh": {"from": 0.69, "to": 1.04}, "Pt": 0.34}, "net_spin_moment_μB_per_formula_unit": 5.71}, "list_of_orders": [{"order": "parallel spins", "energy_meV_per_magnetic_atom": 0}, {"order": "another order (0.7 to 1.0 μB on only 3/5 of the Rh)", "energy_meV_per_magnetic_atom": 3.8}, {"order": "spins opposed in all of the Rh2–Rh2 pairs at 2.76 Å and none of the Rh1–Rh1 pairs at 3.90 Å (0.2 to 0.9 μB on only 3/5 of the Rh)", "energy_meV_per_magnetic_atom": 14.6}]}, "ground_state": {"method": "r²SCAN", "program": "dft", "energy_above_hull_meV_per_atom": 44}, "notes_on_the_results": {"notes": ["By their coarse meshes of k-points, the list's energies can be several meV off.", "The polarisation is averaged over about 0.1 eV, and is negative since it favours the minority spin.", "The magnetic order is undecided, since the lowest states are too close to rank with confidence. One of them has opposed spins and no net moment, and the values are for another.", "This is the lowest state found from 27 collinear starts. The list's distances and energies, per Rh, are from rougher runs with fewer k-points, on the structure relaxed from parallel spins. With the two compared states relaxed and with the full k-points, the best other state lies 0.7 meV per Rh higher. The list leaves out further states, from +19.1 up."]}}